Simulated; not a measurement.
{"formula": "CrCoPt6", "space_group": "P4/mmm", "property": "magnetic moments under pressure", "method": {"name": "r²SCAN, from cells of slightly less and more volume with the shape and atoms relaxed, at 0 K", "program": "dft", "known_error": "In our tests of r²SCAN on three strongly magnetic metals, the net moment's fall with pressure was within 12% of the measured one in two of them, but three times too small in YFe₂, and in 29 crystals whose d ln m/d ln V was 1 or more, another meta-GGA found no magnetic order in half, and typically differed by a factor of two in the rest."}, "notes": ["The values leave out spin–orbit coupling.", "The remaining notes are on the crystal's structure and ground state.", "r²SCAN puts the magnetic metals Cr, Fe and Co too low in energy beside many of their compounds, so one that has been made can seem unstable, most of all where that element is among its competing phases.", "r²SCAN can give a metal moments that are too large, or that the real one lacks, and can choose the wrong order."], "caution": "Some of these results are doubtful; see the notes after them.", "values": {"log_moment_slope_with_log_volume": 0.47, "hydrostatic_bulk_modulus_GPa": 236}, "structure": {"cell": {"a": 3.879, "c": 7.789}, "sites": [["Cr", "1a", 0, 0, 0], ["Co", "1b", 0, 0, 0.5], ["Pt", "1c", 0.5, 0.5, 0], ["Pt", "1d", 0.5, 0.5, 0.5], ["Pt", "4i", 0, 0.5, 0.2529]], "relaxed_in": "r²SCAN", "starting_structure": "a calculated one, made by putting other elements into a structure from the Materials Project or the Crystallography Open Database and relaxing it with the learned potential PET-OMat"}, "ground_state": {"method": "r²SCAN", "program": "dft", "energy_above_hull_meV_per_atom": 1, "magnetic_order": "antiferromagnetic"}, "notes_on_the_results": {"notes": ["With 2% less and more volume (steps of 0.02 in ln V), and the shape and atoms relaxed, in the same magnetic order, the pressure changes by +4.97 and −4.47 GPa, which is a bulk modulus of 236 GPa. Each 1% of volume changes a by 0.33% and c by 0.35%.", "The integral of the spin density's size, which is 0.81 μB per atom, changes by −0.98% when squeezed and by +0.92% when stretched, so d ln m/d ln V is 0.47.", "Its elastic constants didn't settle whether the structure is mechanically stable, and these results are for it with its symmetry kept."]}, "run_times": {"this_property": ["r²SCAN relaxation in a fixed cell, 5 runs (16 atoms, 392 k-points, spin-polarised): from 29 s (1 step) to 50 s (3 steps) on 16 vCPUs (AMD EPYC), summing to 3.1 min."]}}